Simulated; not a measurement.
{"formula": "Ca4Sn3GeN8", "space_group": "R-3m", "property": "Mössbauer parameters", "of": {"nucleus": "119Sn"}, "method": {"name": "r²SCAN", "program": "dft", "known_error": "In our tests its isomer shifts missed 27 measured ones by 0.12 mm/s on average, and its splittings were typically a quarter off, and too large for tin(II)."}, "notes": ["The parameters are for atoms at rest. Velocities are for the γ ray of 23.87 keV. The splitting has the sign of eQVzz, for the excited level's tabulated quadrupole moment Q of −132 mb (Stone, IAEA, INDC(NDS)-0833, 2021).", "The isomer shift is against CaSnO₃ or SnO₂, from the density at the nucleus by a straight line that is fitted to the measured shifts of 27 sites. How well it ranks similar crystals hasn't been tested.", "Spin–orbit coupling is left out, which can move the gradients at and beside Sn. In our tests it moved some heavy elements' by next to nothing, and Bi's in Bi₂Se₃ by over half.", "The remaining notes are on the crystal's structure and ground state.", "The gap in r²SCAN is typically 20 to 30% too narrow, by our tests."], "structure": {"cell": {"a": 6.531, "c": 16.426}, "sites": [["Ca", "3a", 0, 0, 0], ["Ca", "9e", 0.5, 0, 0], ["Sn", "9d", 0.5, 0, 0.5], ["Ge", "3b", 0, 0, 0.5], ["N", "6c", 0, 0, 0.2392], ["N", "18h", 0.1616, 0.8384, 0.5708]], "relaxed_in": "r²SCAN", "starting_structure": "a calculated one from the Alexandria database"}, "values": {"sites": {"Sn": {"isomer_shift_mm_per_s": 0.66, "quadrupole_splitting_mm_per_s": -0.18, "Vzz_1e21_V_per_m2": 2.13, "asymmetry": 0.09, "Vzz_axis": "at 70° to its shortest bond (to N)"}}}, "ground_state": {"method": "r²SCAN", "program": "dft", "energy_above_hull_meV_per_atom": 102, "magnetic_order": "none"}, "notes_on_the_results": {"notes": ["By Löwdin's projections, Sn's valence shell holds 0.93 s and 1.76 p electrons, of which the p orbital along the axis of Vzz holds 0.61 electrons, and the two across it 0.58 each on average. These counts move charge from anions to cations, so they compare only between sites with like neighbours, and to about 0.03 electron. In our tests an imbalance of under 0.2 electron followed the gradient poorly. In a few test crystals an s electron was worth about +3.6 mm/s of shift, and a p electron −0.4."]}, "run_times": {"this_property": ["r²SCAN single point with electric field gradients (16 atoms, 6×6×6 k-mesh): 14 s on 4 vCPUs (AMD EPYC).", "r²SCAN single point (16 atoms, 6×6×6 k-mesh): 18 s on 4 vCPUs (AMD EPYC).", "Together these used 2.1 vCPU-minutes."]}}